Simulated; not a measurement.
{"material": "amorphous B₀.₆Hf₀.₄O₁.₇ on GaN", "family": "amorphous insulators on GaN and silicon carbide", "design": {"channel": "GaN", "host": "B", "guest": "Hf", "share": 0.4, "nitrogen": 0}, "what": "one periodic stack of amorphous B₀.₆Hf₀.₄O₁.₇ and GaN(0001), with two interfaces", "formula": "Ga120Hf17B26H18N120O82", "method": "Quenched from the melt with the learned potential PET-MAD, and partly relaxed in r²SCAN with the channel's inner planes held. The barriers use this stack's line-up, HSE06 edges for the channel, and dielectric-dependent PBE0 edges for the vibrating glass. The channel is two mirrored halves, whose backs are capped with hydrogen and face each other across a gap.", "check_against_measurements": {"summary": "Barriers for holes were compared with 18 photoemission values from three groups, mostly of simple oxides on GaN. A change of insulator within one group's values was 0.63 eV off, against 1.03 eV for predicting no change, but among the metal oxides alone it was hardly better than predicting no change. Barriers for electrons failed the same check (1.6 eV off, no better than no change), and oxynitrides, the interface's own dipole and the other properties are unchecked.", "properties": {"barrier for holes": {"bar": "missed, with an error in a change of 0.63 eV, where 0.5 was allowed and predicting no change gives 1.03", "least_change_taken_as_resolved": "0.65 eV"}}, "failed": {"barrier for electrons": "an error in a change of 1.63 eV, against a bar of 0.50 and 1.60 for predicting no change"}}, "known_limit": "Against 12 measured cases on GaN and SiC, ten of this method's conduction edges were within about 0.8 eV, as often high as low. MgO's was about 3 eV too low, and that of an oxide of Al and Ti 1.5 eV too high. So a change in the barrier for electrons between insulators was no better than predicting none.", "caveats": ["By our own rule, a cell is partly crystallised if its cations' strongest Bragg peak is over half a perfect crystal's. Glassy ones have 0.15 to 0.4 of it, and some lie between.", "The hybrid's gaps of these glasses can miss those of real films by about 2 eV either way. Silica's is 9.9 eV against a measured 8.9 (Afanas'ev and Stesmans, 2000), and MgO's barriers on GaN are 2.3 eV for holes and 0.1 for electrons, against a measured 1.2 and 2.8 (Supardan and colleagues, 2019)."], "quench_ps": 13.8, "partly_crystallised": false, "strongest_bragg_peak_of_the_cations": 0.193, "barriers_ev": {"electrons": 3.226, "holes": 1.504}, "r2scan_gap_at_one_k_point_ev": 2.167, "largest_force_left_ev_angstrom": 0.104, "structure_from_learned_potential": {"lattice_angstrom": [[9.567, 5.524, 0.0], [-9.567, 5.524, 0.0], [0.0, 0.0, 46.346]], "sites_fractional": [["Ga", 0.0004, 0.4988, 0.6042], ["Ga", 0.1652, 0.8321, 0.6045], ["Ga", 0.0041, 0.0061, 0.6056], ["Ga", 0.1705, 0.3311, 0.6051], ["Ga", 0.335, 0.6673, 0.6056], ["Ga", 0.336, 0.1667, 0.6036], ["Ga", 0.5009, 0.5063, 0.6071], ["Ga", 0.6692, 0.8371, 0.6071], ["Ga", 0.5006, 0.9987, 0.6043], ["Ga", 0.6666, 0.3346, 0.6046], ["Ga", 0.8326, 0.6687, 0.605], ["Ga", 0.8354, 0.1674, 0.6039], ["N", 0.1661, 0.6644, 0.5916], ["N", 0.3329, 0.997, 0.5908], ["N", 0.1715, 0.167, 0.5899], ["N", 0.3327, 0.5008, 0.5917], ["N", 0.5013, 0.8321, 0.5912], ["N", 0.5032, 0.3392, 0.5926], ["N", 0.6679, 0.6705, 0.592], ["N", 0.8363, 0.0026, 0.5915], ["N", 0.6667, 0.1681, 0.5913], ["N", 0.8334, 0.4998, 0.5912], ["N", 0.0007, 0.8368, 0.5918], ["N", 0.0036, 0.3338, 0.5915], ["Ga", 0.1671, 0.6663, 0.5493], ["Ga", 0.3332, 0.9993, 0.549], ["Ga", 0.167, 0.1665, 0.5488], ["Ga", 0.3334, 0.5002, 0.5498], ["Ga", 0.5005, 0.8327, 0.5495], ["Ga", 0.5006, 0.335, 0.5497], ["Ga", 0.6665, 0.6675, 0.55], ["Ga", 0.8335, 0.9996, 0.5495], ["Ga", 0.6664, 0.1667, 0.5491], ["Ga", 0.8333, 0.5002, 0.5492], ["Ga", 0.0002, 0.8342, 0.5496], ["Ga", 0.001, 0.3334, 0.5492], ["N", 0.0, 0.5, 0.5355], ["N", 0.1667, 0.8333, 0.5355], ["N", 0.0, 0.0, 0.5355], ["N", 0.1667, 0.3333, 0.5355], ["N", 0.3333, 0.6667, 0.5355], ["N", 0.3333, 0.1667, 0.5355], ["N", 0.5, 0.5, 0.5355], ["N", 0.6667, 0.8333, 0.5355], ["N", 0.5, 0.0, 0.5355], ["N", 0.6667, 0.3333, 0.5355], ["N", 0.8333, 0.6667, 0.5355], ["N", 0.8333, 0.1667, 0.5355], ["Ga", 0.0, 0.5, 0.4933], ["Ga", 0.1667, 0.8333, 0.4933], ["Ga", 0.0, 0.0, 0.4933], ["Ga", 0.1667, 0.3333, 0.4933], ["Ga", 0.3333, 0.6667, 0.4933], ["Ga", 0.3333, 0.1667, 0.4933], ["Ga", 0.5, 0.5, 0.4933], ["Ga", 0.6667, 0.8333, 0.4933], ["Ga", 0.5, 0.0, 0.4933], ["Ga", 0.6667, 0.3333, 0.4933], ["Ga", 0.8333, 0.6667, 0.4933], ["Ga", 0.8333, 0.1667, 0.4933], ["N", 0.1667, 0.6667, 0.4795], ["N", 0.3333, 1.0, 0.4795], ["N", 0.1667, 0.1667, 0.4795], ["N", 0.3333, 0.5, 0.4795], ["N", 0.5, 0.8333, 0.4795], ["N", 0.5, 0.3333, 0.4795], ["N", 0.6667, 0.6667, 0.4795], ["N", 0.8333, 1.0, 0.4795], ["N", 0.6667, 0.1667, 0.4795], ["N", 0.8333, 0.5, 0.4795], ["N", 0.0, 0.8333, 0.4795], ["N", 1.0, 0.3333, 0.4795], ["Ga", 0.1667, 0.6667, 0.4373], ["Ga", 0.3333, 1.0, 0.4373], ["Ga", 0.1667, 0.1667, 0.4373], ["Ga", 0.3333, 0.5, 0.4373], ["Ga", 0.5, 0.8333, 0.4373], ["Ga", 0.5, 0.3333, 0.4373], ["Ga", 0.6667, 0.6667, 0.4373], ["Ga", 0.8333, 1.0, 0.4373], ["Ga", 0.6667, 0.1667, 0.4373], ["Ga", 0.8333, 0.5, 0.4373], ["Ga", 0.0, 0.8333, 0.4373], ["Ga", 1.0, 0.3333, 0.4373], ["N", 0.0, 0.5, 0.4235], ["N", 0.1667, 0.8333, 0.4235], ["N", 0.0, 0.0, 0.4235], ["N", 0.1667, 0.3333, 0.4235], ["N", 0.3333, 0.6667, 0.4235], ["N", 0.3333, 0.1667, 0.4235], ["N", 0.5, 0.5, 0.4235], ["N", 0.6667, 0.8333, 0.4235], ["N", 0.5, 0.0, 0.4235], ["N", 0.6667, 0.3333, 0.4235], ["N", 0.8333, 0.6667, 0.4235], ["N", 0.8333, 0.1667, 0.4235], ["Ga", 0.0, 0.5, 0.3812], ["Ga", 0.1667, 0.8333, 0.3812], ["Ga", 0.0, 0.0, 0.3812], ["Ga", 0.1667, 0.3333, 0.3812], ["Ga", 0.3333, 0.6667, 0.3812], ["Ga", 0.3333, 0.1667, 0.3812], ["Ga", 0.5, 0.5, 0.3812], ["Ga", 0.6667, 0.8333, 0.3812], ["Ga", 0.5, 0.0, 0.3812], ["Ga", 0.6667, 0.3333, 0.3812], ["Ga", 0.8333, 0.6667, 0.3812], ["Ga", 0.8333, 0.1667, 0.3812], ["N", 0.1667, 0.6667, 0.3674], ["N", 0.3333, 1.0, 0.3674], ["N", 0.1667, 0.1667, 0.3674], ["N", 0.3333, 0.5, 0.3674], ["N", 0.5, 0.8333, 0.3674], ["N", 0.5, 0.3333, 0.3674], ["N", 0.6667, 0.6667, 0.3674], ["N", 0.8333, 1.0, 0.3674], ["N", 0.6667, 0.1667, 0.3674], ["N", 0.8333, 0.5, 0.3674], ["N", 0.0, 0.8333, 0.3674], ["N", 1.0, 0.3333, 0.3674], ["H", 0.3333, 1.0, 0.3454], ["H", 0.1667, 0.1667, 0.3454], ["H", 0.3333, 0.5, 0.3454], ["H", 0.5, 0.8333, 0.3454], ["H", 0.6667, 0.6667, 0.3454], ["H", 0.6667, 0.1667, 0.3454], ["H", 0.8333, 0.5, 0.3454], ["H", 0.0, 0.8333, 0.3454], ["H", 1.0, 0.3333, 0.3454], ["Ga", 0.9978, 0.4999, 0.0], ["Ga", 0.1772, 0.8385, 0.9994], ["Ga", 0.9995, 0.0007, 0.0059], ["Ga", 0.1595, 0.3347, 0.9995], ["Ga", 0.3287, 0.6641, 0.9996], ["Ga", 0.3337, 0.1688, 0.9988], ["Ga", 0.497, 0.5034, 0.0004], ["Ga", 0.6617, 0.8317, 0.0026], ["Ga", 0.5006, 0.0018, 0.0019], ["Ga", 0.6629, 0.3335, 0.999], ["Ga", 0.8314, 0.6688, 0.9987], ["Ga", 0.832, 0.1728, 0.003], ["N", 0.1634, 0.6672, 0.0142], ["N", 0.3352, 0.0054, 0.0146], ["N", 0.1657, 0.169, 0.0131], ["N", 0.3286, 0.4976, 0.0143], ["N", 0.4944, 0.831, 0.0147], ["N", 0.4972, 0.336, 0.0131], ["N", 0.6673, 0.6672, 0.0143], ["N", 0.8327, 0.0018, 0.0145], ["N", 0.6644, 0.1702, 0.0152], ["N", 0.8303, 0.5022, 0.0126], ["N", 0.0034, 0.834, 0.0122], ["N", 0.9982, 0.336, 0.0155], ["Ga", 0.1665, 0.6664, 0.0559], ["Ga", 0.3335, 0.0008, 0.0562], ["Ga", 0.1686, 0.169, 0.0562], ["Ga", 0.3329, 0.5, 0.0559], ["Ga", 0.4981, 0.8324, 0.0565], ["Ga", 0.4998, 0.3337, 0.0555], ["Ga", 0.6667, 0.6658, 0.0562], ["Ga", 0.8325, 0.0003, 0.0572], ["Ga", 0.6659, 0.1676, 0.0567], ["Ga", 0.8329, 0.4999, 0.0553], ["Ga", 0.0007, 0.8316, 0.0561], ["Ga", 0.0007, 0.3345, 0.0567], ["N", 0.0, 0.5, 0.0698], ["N", 0.1667, 0.8333, 0.0698], ["N", 0.0, 0.0, 0.0698], ["N", 0.1667, 0.3333, 0.0698], ["N", 0.3333, 0.6667, 0.0698], ["N", 0.3333, 0.1667, 0.0698], ["N", 0.5, 0.5, 0.0698], ["N", 0.6667, 0.8333, 0.0698], ["N", 0.5, 0.0, 0.0698], ["N", 0.6667, 0.3333, 0.0698], ["N", 0.8333, 0.6667, 0.0698], ["N", 0.8333, 0.1667, 0.0698], ["Ga", 0.0, 0.5, 0.1121], ["Ga", 0.1667, 0.8333, 0.1121], ["Ga", 0.0, 0.0, 0.1121], ["Ga", 0.1667, 0.3333, 0.1121], ["Ga", 0.3333, 0.6667, 0.1121], ["Ga", 0.3333, 0.1667, 0.1121], ["Ga", 0.5, 0.5, 0.1121], ["Ga", 0.6667, 0.8333, 0.1121], ["Ga", 0.5, 0.0, 0.1121], ["Ga", 0.6667, 0.3333, 0.1121], ["Ga", 0.8333, 0.6667, 0.1121], ["Ga", 0.8333, 0.1667, 0.1121], ["N", 0.1667, 0.6667, 0.1259], ["N", 0.3333, 1.0, 0.1259], ["N", 0.1667, 0.1667, 0.1259], ["N", 0.3333, 0.5, 0.1259], ["N", 0.5, 0.8333, 0.1259], ["N", 0.5, 0.3333, 0.1259], ["N", 0.6667, 0.6667, 0.1259], ["N", 0.8333, 1.0, 0.1259], ["N", 0.6667, 0.1667, 0.1259], ["N", 0.8333, 0.5, 0.1259], ["N", 0.0, 0.8333, 0.1259], ["N", 1.0, 0.3333, 0.1259], ["Ga", 0.1667, 0.6667, 0.1681], ["Ga", 0.3333, 1.0, 0.1681], ["Ga", 0.1667, 0.1667, 0.1681], ["Ga", 0.3333, 0.5, 0.1681], ["Ga", 0.5, 0.8333, 0.1681], ["Ga", 0.5, 0.3333, 0.1681], ["Ga", 0.6667, 0.6667, 0.1681], ["Ga", 0.8333, 1.0, 0.1681], ["Ga", 0.6667, 0.1667, 0.1681], ["Ga", 0.8333, 0.5, 0.1681], ["Ga", 0.0, 0.8333, 0.1681], ["Ga", 1.0, 0.3333, 0.1681], ["N", 0.0, 0.5, 0.1819], ["N", 0.1667, 0.8333, 0.1819], ["N", 0.0, 0.0, 0.1819], ["N", 0.1667, 0.3333, 0.1819], ["N", 0.3333, 0.6667, 0.1819], ["N", 0.3333, 0.1667, 0.1819], ["N", 0.5, 0.5, 0.1819], ["N", 0.6667, 0.8333, 0.1819], ["N", 0.5, 0.0, 0.1819], ["N", 0.6667, 0.3333, 0.1819], ["N", 0.8333, 0.6667, 0.1819], ["N", 0.8333, 0.1667, 0.1819], ["Ga", 0.0, 0.5, 0.2242], ["Ga", 0.1667, 0.8333, 0.2242], ["Ga", 0.0, 0.0, 0.2242], ["Ga", 0.1667, 0.3333, 0.2242], ["Ga", 0.3333, 0.6667, 0.2242], ["Ga", 0.3333, 0.1667, 0.2242], ["Ga", 0.5, 0.5, 0.2242], ["Ga", 0.6667, 0.8333, 0.2242], ["Ga", 0.5, 0.0, 0.2242], ["Ga", 0.6667, 0.3333, 0.2242], ["Ga", 0.8333, 0.6667, 0.2242], ["Ga", 0.8333, 0.1667, 0.2242], ["N", 0.1667, 0.6667, 0.238], ["N", 0.3333, 1.0, 0.238], ["N", 0.1667, 0.1667, 0.238], ["N", 0.3333, 0.5, 0.238], ["N", 0.5, 0.8333, 0.238], ["N", 0.5, 0.3333, 0.238], ["N", 0.6667, 0.6667, 0.238], ["N", 0.8333, 1.0, 0.238], ["N", 0.6667, 0.1667, 0.238], ["N", 0.8333, 0.5, 0.238], ["N", 0.0, 0.8333, 0.238], ["N", 1.0, 0.3333, 0.238], ["H", 0.3333, 1.0, 0.26], ["H", 0.1667, 0.1667, 0.26], ["H", 0.3333, 0.5, 0.26], ["H", 0.5, 0.8333, 0.26], ["H", 0.6667, 0.6667, 0.26], ["H", 0.6667, 0.1667, 0.26], ["H", 0.8333, 0.5, 0.26], ["H", 0.0, 0.8333, 0.26], ["H", 1.0, 0.3333, 0.26], ["O", 0.3369, 0.682, 0.646], ["O", 0.8497, 0.6638, 0.6437], ["O", 0.4781, 0.2128, 0.922], ["O", 0.704, 0.8693, 0.9133], ["O", 0.8149, 0.6011, 0.7485], ["Hf", 0.5009, 0.8155, 0.8846], ["O", 0.8851, 0.3925, 0.8525], ["B", 0.7999, 0.0769, 0.7509], ["O", 0.5013, 0.8371, 0.6893], ["O", 0.5257, 0.5006, 0.7489], ["O", 0.926, 0.2037, 0.7416], ["O", 0.3071, 0.8047, 0.91], ["B", 0.3303, 0.19, 0.9309], ["Hf", 0.6459, 0.683, 0.933], ["O", 0.3813, 0.7856, 0.8516], ["O", 0.4645, 0.6372, 0.9099], ["O", 0.6701, 0.8875, 0.8612], ["B", 0.011, 0.339, 0.7537], ["O", 0.8118, 0.9722, 0.7603], ["O", 0.8346, 0.2052, 0.6445], ["O", 0.3764, 0.1533, 0.6415], ["O", 0.9986, 0.6961, 0.9266], ["Hf", 0.9874, 0.6728, 0.669], ["O", 0.8757, 0.1292, 0.9142], ["O", 0.1977, 0.1523, 0.7834], ["O", 0.0152, 0.8275, 0.6947], ["O", 0.9974, 0.4898, 0.9606], ["O", 0.7601, 0.4776, 0.8774], ["O", 0.1295, 0.4254, 0.7384], ["O", 0.7502, 0.6699, 0.8985], ["B", 0.3251, 0.1883, 0.7756], ["B", 0.316, 0.1157, 0.667], ["B", 0.5321, 0.1969, 0.8052], ["O", 0.2862, 0.4925, 0.6985], ["B", 0.907, 0.5917, 0.7299], ["O", 0.2384, 0.0507, 0.9142], ["O", 0.1745, 0.6959, 0.6956], ["B", 0.537, 0.6117, 0.7348], ["Hf", 0.9305, 0.4569, 0.8121], ["O", 0.1618, 0.8002, 0.6444], ["Hf", 0.6936, 0.0121, 0.9394], ["O", 0.5208, 0.0717, 0.8163], ["B", 0.839, 0.4114, 0.8781], ["O", 0.3128, 0.3009, 0.9243], ["B", 0.0913, 0.9805, 0.9129], ["O", 0.6824, 0.279, 0.8066], ["B", 0.9717, 0.149, 0.7133], ["O", 0.0222, 0.9778, 0.8893], ["O", 0.9157, 0.1463, 0.8529], ["Hf", 0.6358, 0.4605, 0.7191], ["B", 0.1653, 0.3957, 0.7112], ["O", 0.4977, 0.5395, 0.6453], ["Hf", 0.6857, 0.0114, 0.673], ["O", 0.0131, 0.9129, 0.9382], ["B", 0.6283, 0.2684, 0.6739], ["Hf", 0.1569, 0.6601, 0.9353], ["O", 0.5843, 0.6194, 0.706], ["B", 0.1401, 0.174, 0.6541], ["O", 0.9589, 0.4628, 0.6457], ["O", 0.4935, 0.5356, 0.9612], ["O", 0.3946, 0.6581, 0.7899], ["O", 0.1883, 0.3026, 0.6434], ["B", 0.4864, 0.1817, 0.7451], ["O", 0.3228, 0.0205, 0.686], ["O", 0.0742, 0.2702, 0.6988], ["O", 0.5031, 0.9846, 0.6437], ["Hf", 0.3119, 0.4725, 0.9354], ["B", 0.7208, 0.5358, 0.898], ["O", 0.6658, 0.843, 0.9635], ["B", 0.551, 0.002, 0.757], ["O", 0.827, 0.1834, 0.9637], ["O", 0.52, 0.7179, 0.7444], ["O", 0.6447, 0.325, 0.96], ["O", 0.9699, 0.368, 0.7785], ["O", 0.3609, 0.1872, 0.7462], ["B", 0.5891, 0.3313, 0.9349], ["O", 0.1232, 0.5959, 0.8193], ["O", 0.1395, 0.9209, 0.7519], ["Hf", 0.9967, 0.9954, 0.7739], ["O", 0.711, 0.3315, 0.647], ["B", 0.8415, 0.3324, 0.6471], ["O", 0.153, 0.487, 0.9153], ["O", 0.0343, 0.6226, 0.739], ["O", 0.8547, 0.5714, 0.798], ["O", 0.7655, 0.1128, 0.8136], ["Hf", 0.3815, 0.9857, 0.932], ["B", 0.2177, 0.864, 0.7627], ["Hf", 0.1514, 0.9984, 0.712], ["O", 0.6883, 0.8772, 0.6453], ["O", 0.2213, 0.1556, 0.6775], ["O", 0.2991, 0.6307, 0.9608], ["O", 0.2618, 0.8005, 0.7416], ["B", 0.9489, 0.7686, 0.9401], ["O", 0.4607, 0.0503, 0.7522], ["B", 0.8802, 0.1064, 0.8253], ["O", 0.8999, 0.793, 0.782], ["Hf", 0.3082, 0.7495, 0.8125], ["O", 0.0381, 0.0492, 0.6441], ["O", 0.1366, 0.3317, 0.9603], ["Hf", 0.4477, 0.6256, 0.675], ["Hf", 0.854, 0.9971, 0.8815], ["O", 0.6828, 0.0852, 0.7476], ["O", 0.866, 0.3729, 0.9044], ["O", 0.2288, 0.8404, 0.9613], ["B", 0.858, 0.6594, 0.778], ["O", 0.566, 0.3373, 0.6846], ["O", 0.8488, 0.5388, 0.7034], ["Hf", 0.9694, 0.3279, 0.9331], ["O", 0.5557, 0.9977, 0.9086], ["O", 0.9492, 0.0601, 0.8094], ["B", 0.1602, 0.702, 0.7245], ["O", 0.6095, 0.2956, 0.7411], ["Hf", 0.3465, 0.8497, 0.6681], ["B", 0.6677, 0.147, 0.8142], ["O", 0.8463, 0.0626, 0.6987], ["O", 0.5239, 0.0067, 0.9626], ["O", 0.5041, 0.8839, 0.7735], ["O", 0.4374, 0.2262, 0.7953], ["O", 0.037, 0.0736, 0.7279], ["O", 0.6418, 0.1665, 0.6856], ["O", 0.242, 0.8632, 0.7908], ["B", 0.4741, 0.7464, 0.7691], ["O", 0.6354, 0.4618, 0.9218], ["O", 0.8294, 0.7045, 0.9587], ["O", 0.3188, 0.1346, 0.9603]]}, "structure_after_r2scan": {"lattice_angstrom": [[9.567, 5.524, 0.0], [-9.567, 5.524, 0.0], [0.0, 0.0, 46.346]], "sites_fractional": [["Ga", 0.9996, 0.4976, 0.6041], ["Ga", 0.1639, 0.8311, 0.6045], ["Ga", 0.0024, 0.005, 0.6055], ["Ga", 0.1695, 0.3292, 0.6057], ["Ga", 0.3332, 0.6661, 0.6058], ["Ga", 0.3342, 0.1645, 0.6043], ["Ga", 0.4995, 0.5057, 0.6074], ["Ga", 0.6681, 0.8363, 0.6065], ["Ga", 0.499, 0.997, 0.6042], ["Ga", 0.6658, 0.3338, 0.6044], ["Ga", 0.8319, 0.6676, 0.605], ["Ga", 0.8345, 0.1657, 0.604], ["N", 0.1647, 0.6635, 0.5915], ["N", 0.3319, 0.9962, 0.5908], ["N", 0.1708, 0.166, 0.5902], ["N", 0.3312, 0.4992, 0.5919], ["N", 0.4994, 0.8305, 0.591], ["N", 0.5013, 0.3374, 0.593], ["N", 0.6669, 0.6692, 0.592], ["N", 0.8355, 0.0021, 0.5911], ["N", 0.6659, 0.1668, 0.5913], ["N", 0.8328, 0.4989, 0.5911], ["N", 0.9998, 0.8361, 0.5918], ["N", 0.003, 0.3325, 0.5917], ["Ga", 0.167, 0.6663, 0.5494], ["Ga", 0.333, 0.9993, 0.5491], ["Ga", 0.167, 0.1665, 0.549], ["Ga", 0.333, 0.4999, 0.55], ["Ga", 0.5001, 0.8325, 0.5495], ["Ga", 0.5002, 0.3347, 0.5499], ["Ga", 0.6664, 0.6673, 0.55], ["Ga", 0.8335, 0.9998, 0.5494], ["Ga", 0.6663, 0.1664, 0.5492], ["Ga", 0.8333, 0.5002, 0.5492], ["Ga", 0.0, 0.8342, 0.5497], ["Ga", 0.0012, 0.3333, 0.5494], ["N", 0.0, 0.5, 0.5355], ["N", 0.1667, 0.8333, 0.5355], ["N", 0.0, 0.0, 0.5355], ["N", 0.1667, 0.3333, 0.5355], ["N", 0.3333, 0.6667, 0.5355], ["N", 0.3333, 0.1667, 0.5355], ["N", 0.5, 0.5, 0.5355], ["N", 0.6667, 0.8333, 0.5355], ["N", 0.5, 0.0, 0.5355], ["N", 0.6667, 0.3333, 0.5355], ["N", 0.8333, 0.6667, 0.5355], ["N", 0.8333, 0.1667, 0.5355], ["Ga", 0.0, 0.5, 0.4933], ["Ga", 0.1667, 0.8333, 0.4933], ["Ga", 0.0, 0.0, 0.4933], ["Ga", 0.1667, 0.3333, 0.4933], ["Ga", 0.3333, 0.6667, 0.4933], ["Ga", 0.3333, 0.1667, 0.4933], ["Ga", 0.5, 0.5, 0.4933], ["Ga", 0.6667, 0.8333, 0.4933], ["Ga", 0.5, 0.0, 0.4933], ["Ga", 0.6667, 0.3333, 0.4933], ["Ga", 0.8333, 0.6667, 0.4933], ["Ga", 0.8333, 0.1667, 0.4933], ["N", 0.1667, 0.6667, 0.4795], ["N", 0.3333, 1.0, 0.4795], ["N", 0.1667, 0.1667, 0.4795], ["N", 0.3333, 0.5, 0.4795], ["N", 0.5, 0.8333, 0.4795], ["N", 0.5, 0.3333, 0.4795], ["N", 0.6667, 0.6667, 0.4795], ["N", 0.8333, 1.0, 0.4795], ["N", 0.6667, 0.1667, 0.4795], ["N", 0.8333, 0.5, 0.4795], ["N", 0.0, 0.8333, 0.4795], ["N", 1.0, 0.3333, 0.4795], ["Ga", 0.1667, 0.6667, 0.4373], ["Ga", 0.3333, 1.0, 0.4373], ["Ga", 0.1667, 0.1667, 0.4373], ["Ga", 0.3333, 0.5, 0.4373], ["Ga", 0.5, 0.8333, 0.4373], ["Ga", 0.5, 0.3333, 0.4373], ["Ga", 0.6667, 0.6667, 0.4373], ["Ga", 0.8333, 1.0, 0.4373], ["Ga", 0.6667, 0.1667, 0.4373], ["Ga", 0.8333, 0.5, 0.4373], ["Ga", 0.0, 0.8333, 0.4373], ["Ga", 1.0, 0.3333, 0.4373], ["N", 0.0, 0.5, 0.4235], ["N", 0.1667, 0.8333, 0.4235], ["N", 0.0, 0.0, 0.4235], ["N", 0.1667, 0.3333, 0.4235], ["N", 0.3333, 0.6667, 0.4235], ["N", 0.3333, 0.1667, 0.4235], ["N", 0.5, 0.5, 0.4235], ["N", 0.6667, 0.8333, 0.4235], ["N", 0.5, 0.0, 0.4235], ["N", 0.6667, 0.3333, 0.4235], ["N", 0.8333, 0.6667, 0.4235], ["N", 0.8333, 0.1667, 0.4235], ["Ga", 0.0, 0.5, 0.3812], ["Ga", 0.1667, 0.8333, 0.3812], ["Ga", 0.0, 0.0, 0.3812], ["Ga", 0.1667, 0.3333, 0.3812], ["Ga", 0.3333, 0.6667, 0.3812], ["Ga", 0.3333, 0.1667, 0.3812], ["Ga", 0.5, 0.5, 0.3812], ["Ga", 0.6667, 0.8333, 0.3812], ["Ga", 0.5, 0.0, 0.3812], ["Ga", 0.6667, 0.3333, 0.3812], ["Ga", 0.8333, 0.6667, 0.3812], ["Ga", 0.8333, 0.1667, 0.3812], ["N", 0.1667, 0.6667, 0.3674], ["N", 0.3333, 1.0, 0.3674], ["N", 0.1667, 0.1667, 0.3674], ["N", 0.3333, 0.5, 0.3674], ["N", 0.5, 0.8333, 0.3674], ["N", 0.5, 0.3333, 0.3674], ["N", 0.6667, 0.6667, 0.3674], ["N", 0.8333, 1.0, 0.3674], ["N", 0.6667, 0.1667, 0.3674], ["N", 0.8333, 0.5, 0.3674], ["N", 0.0, 0.8333, 0.3674], ["N", 1.0, 0.3333, 0.3674], ["H", 0.3333, 1.0, 0.3454], ["H", 0.1667, 0.1667, 0.3454], ["H", 0.3333, 0.5, 0.3454], ["H", 0.5, 0.8333, 0.3454], ["H", 0.6667, 0.6667, 0.3454], ["H", 0.6667, 0.1667, 0.3454], ["H", 0.8333, 0.5, 0.3454], ["H", 0.0, 0.8333, 0.3454], ["H", 1.0, 0.3333, 0.3454], ["Ga", 0.999, 0.4986, 0.9997], ["Ga", 0.1791, 0.8373, 0.9991], ["Ga", 0.0012, 0.0004, 0.0052], ["Ga", 0.1616, 0.3337, 0.9994], ["Ga", 0.3301, 0.6627, 0.9993], ["Ga", 0.3349, 0.167, 0.9985], ["Ga", 0.4986, 0.5023, 0.0003], ["Ga", 0.6632, 0.8309, 0.0024], ["Ga", 0.5025, 0.0011, 0.0017], ["Ga", 0.664, 0.3328, 0.9987], ["Ga", 0.8336, 0.6684, 0.9986], ["Ga", 0.8336, 0.1722, 0.0027], ["N", 0.1651, 0.666, 0.014], ["N", 0.337, 0.0041, 0.0144], ["N", 0.1677, 0.1681, 0.0131], ["N", 0.3305, 0.497, 0.0142], ["N", 0.4959, 0.8301, 0.0146], ["N", 0.4986, 0.3348, 0.0131], ["N", 0.6692, 0.6665, 0.0142], ["N", 0.8342, 0.0012, 0.0144], ["N", 0.6663, 0.1701, 0.015], ["N", 0.8318, 0.5015, 0.0125], ["N", 0.0053, 0.8338, 0.0122], ["N", 0.0001, 0.3352, 0.0153], ["Ga", 0.1666, 0.6662, 0.0556], ["Ga", 0.3338, 0.0007, 0.056], ["Ga", 0.1687, 0.1688, 0.056], ["Ga", 0.333, 0.4999, 0.0558], ["Ga", 0.4981, 0.8323, 0.0563], ["Ga", 0.5, 0.3335, 0.0553], ["Ga", 0.6669, 0.6657, 0.0561], ["Ga", 0.8327, 0.0004, 0.0569], ["Ga", 0.666, 0.1676, 0.0564], ["Ga", 0.833, 0.4997, 0.0551], ["Ga", 0.001, 0.8316, 0.0559], ["Ga", 0.0009, 0.3345, 0.0565], ["N", 0.0, 0.5, 0.0698], ["N", 0.1667, 0.8333, 0.0698], ["N", 0.0, 0.0, 0.0698], ["N", 0.1667, 0.3333, 0.0698], ["N", 0.3333, 0.6667, 0.0698], ["N", 0.3333, 0.1667, 0.0698], ["N", 0.5, 0.5, 0.0698], ["N", 0.6667, 0.8333, 0.0698], ["N", 0.5, 0.0, 0.0698], ["N", 0.6667, 0.3333, 0.0698], ["N", 0.8333, 0.6667, 0.0698], ["N", 0.8333, 0.1667, 0.0698], ["Ga", 0.0, 0.5, 0.1121], ["Ga", 0.1667, 0.8333, 0.1121], ["Ga", 0.0, 0.0, 0.1121], ["Ga", 0.1667, 0.3333, 0.1121], ["Ga", 0.3333, 0.6667, 0.1121], ["Ga", 0.3333, 0.1667, 0.1121], ["Ga", 0.5, 0.5, 0.1121], ["Ga", 0.6667, 0.8333, 0.1121], ["Ga", 0.5, 0.0, 0.1121], ["Ga", 0.6667, 0.3333, 0.1121], ["Ga", 0.8333, 0.6667, 0.1121], ["Ga", 0.8333, 0.1667, 0.1121], ["N", 0.1667, 0.6667, 0.1259], ["N", 0.3333, 1.0, 0.1259], ["N", 0.1667, 0.1667, 0.1259], ["N", 0.3333, 0.5, 0.1259], ["N", 0.5, 0.8333, 0.1259], ["N", 0.5, 0.3333, 0.1259], ["N", 0.6667, 0.6667, 0.1259], ["N", 0.8333, 1.0, 0.1259], ["N", 0.6667, 0.1667, 0.1259], ["N", 0.8333, 0.5, 0.1259], ["N", 0.0, 0.8333, 0.1259], ["N", 1.0, 0.3333, 0.1259], ["Ga", 0.1667, 0.6667, 0.1681], ["Ga", 0.3333, 1.0, 0.1681], ["Ga", 0.1667, 0.1667, 0.1681], ["Ga", 0.3333, 0.5, 0.1681], ["Ga", 0.5, 0.8333, 0.1681], ["Ga", 0.5, 0.3333, 0.1681], ["Ga", 0.6667, 0.6667, 0.1681], ["Ga", 0.8333, 1.0, 0.1681], ["Ga", 0.6667, 0.1667, 0.1681], ["Ga", 0.8333, 0.5, 0.1681], ["Ga", 0.0, 0.8333, 0.1681], ["Ga", 1.0, 0.3333, 0.1681], ["N", 0.0, 0.5, 0.1819], ["N", 0.1667, 0.8333, 0.1819], ["N", 0.0, 0.0, 0.1819], ["N", 0.1667, 0.3333, 0.1819], ["N", 0.3333, 0.6667, 0.1819], ["N", 0.3333, 0.1667, 0.1819], ["N", 0.5, 0.5, 0.1819], ["N", 0.6667, 0.8333, 0.1819], ["N", 0.5, 0.0, 0.1819], ["N", 0.6667, 0.3333, 0.1819], ["N", 0.8333, 0.6667, 0.1819], ["N", 0.8333, 0.1667, 0.1819], ["Ga", 0.0, 0.5, 0.2242], ["Ga", 0.1667, 0.8333, 0.2242], ["Ga", 0.0, 0.0, 0.2242], ["Ga", 0.1667, 0.3333, 0.2242], ["Ga", 0.3333, 0.6667, 0.2242], ["Ga", 0.3333, 0.1667, 0.2242], ["Ga", 0.5, 0.5, 0.2242], ["Ga", 0.6667, 0.8333, 0.2242], ["Ga", 0.5, 0.0, 0.2242], ["Ga", 0.6667, 0.3333, 0.2242], ["Ga", 0.8333, 0.6667, 0.2242], ["Ga", 0.8333, 0.1667, 0.2242], ["N", 0.1667, 0.6667, 0.238], ["N", 0.3333, 1.0, 0.238], ["N", 0.1667, 0.1667, 0.238], ["N", 0.3333, 0.5, 0.238], ["N", 0.5, 0.8333, 0.238], ["N", 0.5, 0.3333, 0.238], ["N", 0.6667, 0.6667, 0.238], ["N", 0.8333, 1.0, 0.238], ["N", 0.6667, 0.1667, 0.238], ["N", 0.8333, 0.5, 0.238], ["N", 0.0, 0.8333, 0.238], ["N", 1.0, 0.3333, 0.238], ["H", 0.3333, 1.0, 0.26], ["H", 0.1667, 0.1667, 0.26], ["H", 0.3333, 0.5, 0.26], ["H", 0.5, 0.8333, 0.26], ["H", 0.6667, 0.6667, 0.26], ["H", 0.6667, 0.1667, 0.26], ["H", 0.8333, 0.5, 0.26], ["H", 0.0, 0.8333, 0.26], ["H", 1.0, 0.3333, 0.26], ["O", 0.3309, 0.6789, 0.6459], ["O", 0.8478, 0.6628, 0.6436], ["O", 0.4826, 0.21, 0.9219], ["O", 0.7069, 0.8662, 0.9131], ["O", 0.8068, 0.5698, 0.7491], ["Hf", 0.5044, 0.8097, 0.8852], ["O", 0.8926, 0.3922, 0.8525], ["B", 0.7826, 0.071, 0.7493], ["O", 0.4937, 0.8324, 0.6888], ["O", 0.525, 0.5014, 0.7495], ["O", 0.9152, 0.193, 0.7421], ["O", 0.3116, 0.8001, 0.9103], ["B", 0.3346, 0.1863, 0.9307], ["Hf", 0.6498, 0.6806, 0.9331], ["O", 0.3869, 0.784, 0.8528], ["O", 0.4686, 0.6304, 0.9098], ["O", 0.6715, 0.8786, 0.861], ["B", 0.0109, 0.3208, 0.7559], ["O", 0.7814, 0.9565, 0.7572], ["O", 0.8303, 0.2036, 0.6442], ["O", 0.362, 0.1445, 0.6425], ["O", 0.0025, 0.6925, 0.9265], ["Hf", 0.983, 0.6675, 0.6691], ["O", 0.8782, 0.1254, 0.9137], ["O", 0.1461, 0.1251, 0.7835], ["O", 0.0167, 0.8191, 0.6959], ["O", 0.0009, 0.4859, 0.9605], ["O", 0.7732, 0.4829, 0.8775], ["O", 0.1303, 0.4055, 0.7408], ["O", 0.7602, 0.6721, 0.8992], ["B", 0.2734, 0.1518, 0.7777], ["B", 0.3025, 0.1075, 0.6681], ["B", 0.4736, 0.1493, 0.8077], ["O", 0.2776, 0.4805, 0.6991], ["B", 0.9012, 0.5678, 0.7298], ["O", 0.2428, 0.0468, 0.9139], ["O", 0.1695, 0.6828, 0.6943], ["B", 0.5302, 0.6073, 0.7346], ["Hf", 0.9623, 0.4614, 0.8136], ["O", 0.1571, 0.7975, 0.6441], ["Hf", 0.6969, 0.0091, 0.9391], ["O", 0.4729, 0.0251, 0.8178], ["B", 0.8465, 0.4117, 0.8782], ["O", 0.3159, 0.2964, 0.9239], ["B", 0.0958, 0.9792, 0.9123], ["O", 0.6188, 0.2407, 0.8092], ["B", 0.961, 0.1361, 0.7132], ["O", 0.0293, 0.9806, 0.8885], ["O", 0.899, 0.1352, 0.8515], ["Hf", 0.6296, 0.4583, 0.7186], ["B", 0.1594, 0.3816, 0.7125], ["O", 0.4933, 0.541, 0.6452], ["Hf", 0.6776, 0.0085, 0.6725], ["O", 0.0157, 0.9096, 0.9372], ["B", 0.623, 0.2683, 0.6731], ["Hf", 0.16, 0.6557, 0.935], ["O", 0.5751, 0.6117, 0.7055], ["B", 0.131, 0.169, 0.655], ["O", 0.9554, 0.4607, 0.6453], ["O", 0.4964, 0.5307, 0.9611], ["O", 0.4118, 0.6661, 0.7919], ["O", 0.185, 0.2987, 0.6441], ["B", 0.4548, 0.1706, 0.747], ["O", 0.314, 0.0155, 0.6872], ["O", 0.065, 0.2595, 0.6994], ["O", 0.4943, 0.9814, 0.6435], ["Hf", 0.3157, 0.4679, 0.9351], ["B", 0.7295, 0.5373, 0.8981], ["O", 0.6678, 0.8395, 0.9635], ["B", 0.5392, 0.0023, 0.7565], ["O", 0.8302, 0.1799, 0.9635], ["O", 0.5075, 0.7116, 0.743], ["O", 0.6501, 0.3268, 0.9597], ["O", 0.9756, 0.3469, 0.7818], ["O", 0.3203, 0.1591, 0.7484], ["B", 0.5931, 0.33, 0.9345], ["O", 0.1504, 0.5998, 0.8196], ["O", 0.0947, 0.8942, 0.7552], ["Hf", 0.9495, 0.9596, 0.7745], ["O", 0.7075, 0.3304, 0.6464], ["B", 0.8375, 0.3306, 0.6471], ["O", 0.1559, 0.4818, 0.9152], ["O", 0.0314, 0.6027, 0.738], ["O", 0.8756, 0.562, 0.7973], ["O", 0.7278, 0.0958, 0.8158], ["Hf", 0.3855, 0.9819, 0.9318], ["B", 0.1847, 0.8466, 0.7629], ["Hf", 0.1449, 0.9894, 0.7152], ["O", 0.6862, 0.882, 0.6442], ["O", 0.2061, 0.1441, 0.6786], ["O", 0.303, 0.6274, 0.9607], ["O", 0.2387, 0.8146, 0.7375], ["B", 0.9528, 0.7659, 0.9398], ["O", 0.4456, 0.0476, 0.7552], ["B", 0.8387, 0.0776, 0.8258], ["O", 0.849, 0.7542, 0.7816], ["Hf", 0.3302, 0.7682, 0.8126], ["O", 0.0274, 0.0476, 0.644], ["O", 0.1404, 0.3269, 0.9602], ["Hf", 0.4352, 0.618, 0.6753], ["Hf", 0.8554, 0.9921, 0.8809], ["O", 0.6694, 0.0876, 0.7464], ["O", 0.87, 0.3694, 0.9043], ["O", 0.2311, 0.8366, 0.9612], ["B", 0.8446, 0.6329, 0.7782], ["O", 0.562, 0.3392, 0.6834], ["O", 0.8448, 0.5275, 0.7027], ["Hf", 0.9721, 0.3228, 0.933], ["O", 0.5593, 0.9948, 0.9085], ["O", 0.8867, 0.0093, 0.8098], ["B", 0.1502, 0.6966, 0.7226], ["O", 0.5708, 0.2852, 0.7403], ["Hf", 0.3395, 0.8482, 0.6684], ["B", 0.6227, 0.1189, 0.8162], ["O", 0.8347, 0.058, 0.6984], ["O", 0.5274, 0.0043, 0.9625], ["O", 0.4941, 0.8806, 0.7716], ["O", 0.3725, 0.1714, 0.7987], ["O", 0.0164, 0.0542, 0.727], ["O", 0.6354, 0.1657, 0.6849], ["O", 0.2192, 0.8375, 0.7896], ["B", 0.4754, 0.7455, 0.7688], ["O", 0.6383, 0.459, 0.9208], ["O", 0.8338, 0.7028, 0.9586], ["O", 0.3226, 0.1321, 0.9601]]}, "definitions": "The barrier for holes is the channel's valence edge less the insulator's, and that for electrons is the insulator's conduction edge less the channel's. By our own rule, the glass's valence edge passes over one filled level for every 20 anions, which in oxides usually puts it 0.2 to 0.7 eV under the highest, and with nitrogen can put it further. Its conduction edge passes over up to as many empty levels that are spread over fewer than ten atoms.", "run_times": ["r²SCAN and HSE06 on the channel's crystal (4 atoms): 11 s on 16 vCPUs (Intel Xeon).", "melt, quench and vibrations of the glass with PET-MAD, 6 runs (116 atoms): 936 to 1,379 s each on 4 vCPUs (Intel Xeon).", "r²SCAN relaxation of the glass in the DFT code, 6 runs (116 atoms): 225 to 926 s each on 16 vCPUs (AMD EPYC).", "levels of the glass in the DFT code, once with HSE06 and twice with dielectric-dependent PBE0, 6 runs (116 atoms): 407 to 708 s each on 16 vCPUs (AMD EPYC, Intel Xeon).", "melt and quench of the insulator on the channel with PET-MAD, 10 runs (293 atoms): 593 to 2,355 s each on 16 vCPUs (AMD EPYC, Intel Xeon).", "r²SCAN relaxation of the stack in the DFT code, 10 runs (383 atoms): 440 to 1,163 s each on 16 vCPUs (AMD EPYC, Intel Xeon)."]}